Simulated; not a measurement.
{"material": "amorphous SiO₂/largely crystalline HfO₂ with an oxide layer of 50% Al and 50% Ti, at 3.6×10¹⁴ cations/cm²", "family": "thinner and thicker dipole layers between amorphous silica and largely crystalline hafnia", "design": {"dopant": "Al", "codopant": "Ti", "share": 50, "cations": 4}, "added_cations_1e14_per_cm2": {"Al": 1.81, "Ti": 1.81}, "method": "Learned potentials made this structure. NEP89 quenched the two films, and PET-MAD relaxed them, and then, with every mass set to 25 u, melted the middle of the stack at 5000 K, held it at 3200 K for 4.5 ps, cooled it to 1400 K in 9 ps and then to 100 K, and relaxed it. r²SCAN at 500 eV (PAW, Γ point, dipole correction) then relaxed it for up to 12 steps, towards 0.12 eV/Å. Atoms tagged 0 stayed where the potentials put them, and those tagged 2 moved as one body. The undoped stacks' and crystalline oxides' values were calculated beforehand in the DFT code, with the same PAW files. A threshold shift is the vacuum step of a blank, which is the same stack with a layer of HfO₂, less this stack's. The blank's layer has as many cations as this one. What HSE06 adds to the blank is taken from a blank with eight. No cell was tested for whether bonds still join the silica to the hafnia.", "check_against_measurements": "At this dose the method failed its check. With La, Al and Y, mean shifts from the blank were 0.165 V off, where predicting no shift gives 0.166, though the three came out in the measured order. From the stack with no layer, which wasn't the check's zero, they were 0.05 V off. The measured values were interpolated or scaled from other doses, and the other elements and quantities are unchecked at this one. Measured with Al alone, in other stacks: +40 mV for each 10¹⁴/cm² (Suarez-Segovia et al., IEEE Electron Device Letters), and +0.12 V for 0.56 nm of its oxide (Zheng et al., IEEE Transactions on Electron Devices, 2022). Measured with Ti alone, in other stacks: about +0.25 V for 1 nm of its oxide (Maeng et al., Applied Physics Letters 96, 082905, 2010).", "limits": "There is no silicon channel, gate metal or fixed charge, and the layer was put at the interface by hand. The potentials have no explicit long-range electrostatics. PET-MAD's energies favour large dipoles more than r²SCAN's do, so it probably exaggerates differences between layers. The slab's free faces can set its gap. The melt's height is fixed by an assumed volume for each oxide, which the added thickness mostly repeats.", "note": "This is one small glass. Its step scatters from glass to glass by 0.6 to 1.2 V, depending on the layer, so only the mean of many is a prediction. A state's shares are as the DFT code divides it among the atoms, and another division would give other shares.", "zero_of_the_shifts": "The blank only adds HfO₂ to HfO₂, which should shift nothing, yet its vacuum step lies 0.21 ± 0.05 V from that of the stack with no layer, for an unknown cause. So the zero of these shifts is unsure by about that much, and those from the blank were mostly more negative than the measured ones.", "threshold_shift_of_all_cells_V": {"mean": 0.027, "standard_error": 0.071, "cells": 127, "mean_from_the_stack_with_no_layer": 0.244}, "r2SCAN": {"vacuum_step_hafnia_less_silica_eV": -1.936, "slab_gap_eV": 3.304, "highest_filled_state_shares": {"Si": 0.0, "O": 0.95, "Hf": 0.04, "Al": 0.0, "Ti": 0.01}, "lowest_empty_state_shares": {"Si": 0.0, "O": 0.21, "Hf": 0.05, "Al": 0.0, "Ti": 0.73}, "threshold_shift_V": -0.022, "largest_force_left_eV_per_angstrom": 0.104, "dopants": {"Al": {"effective_coordination_number": 3.79, "oxygen_bond_angstrom": 1.776, "share_of_its_oxygens_on_Si": 0.29, "share_of_its_oxygens_on_Hf": 0.71}, "Ti": {"effective_coordination_number": 4.59, "oxygen_bond_angstrom": 1.896, "share_of_its_oxygens_on_Si": 0.2, "share_of_its_oxygens_on_Hf": 0.8}}, "Si_O_Si_bridges": 45, "oxygens_on_one_Si": 6, "O_O_bonds": 0}, "structure_from_the_learned_potentials": {"cell_angstrom": [10.5, 10.5, 28.0], "elements": "Si Si Si O Si O Si O O O O Si Si Si Si O O Si O Si Si O O Si O Si O O Si O O Si O Si O Si Si O Si Si Si O O O O O O O O Si O O O O Si O O O O O O O O O O O O O O O O O O Hf Hf O O O O O O O O O Hf O O O O O O O O Hf O O O Hf O Hf O O Hf O Hf Hf Hf O O O Hf O O Hf Hf O O Hf O O Hf Hf O O O Hf Hf O O Hf Hf O Hf O O O O Hf Hf O O Hf O O O O O Al O O O Al Ti O Ti", "tags": "10111100011101110101110110100110100001000111000001010100100100000101011121111211211122212221211122121122112222222211222211212111121121211212122111111111111", "positions_angstrom": [[1.751, 7.655, 11.19], [4.583, 10.281, 6.372], [5.523, 6.144, 11.343], [9.239, 9.968, 12.326], [5.553, 1.028, 12.574], [8.24, 3.818, 10.335], [7.96, 3.932, 8.758], [3.571, 0.845, 5.615], [2.392, 4.998, 7.877], [1.512, 3.533, 13.121], [5.81, 6.907, 9.925], [8.52, 6.165, 11.989], [2.43, 1.911, 6.131], [2.85, 0.042, 11.589], [4.462, 3.219, 10.642], [3.152, 0.516, 10.076], [4.439, 0.126, 7.975], [1.597, 2.694, 11.759], [9.932, 1.533, 7.631], [9.27, 3.42, 11.512], [8.406, 0.644, 11.606], [4.633, 6.903, 12.464], [4.771, 2.489, 9.153], [9.168, 8.853, 13.538], [4.901, 4.739, 10.794], [3.667, 1.329, 8.777], [2.753, 6.869, 10.126], [2.744, 3.464, 5.703], [8.448, 7.494, 6.929], [8.997, 7.357, 12.932], [4.19, 0.123, 12.53], [3.612, 7.319, 6.66], [0.122, 5.273, 15.02], [7.721, 10.218, 6.191], [0.664, 5.128, 6.011], [2.115, 6.365, 8.708], [6.062, 6.389, 8.398], [8.688, 2.115, 12.291], [2.249, 4.91, 6.252], [8.604, 1.15, 8.484], [9.87, 1.815, 6.027], [2.845, 3.15, 10.821], [0.422, 8.221, 10.405], [8.83, 6.562, 10.444], [9.361, 3.34, 5.69], [0.924, 1.578, 5.562], [7.606, 2.42, 8.3], [9.434, 7.773, 8.207], [8.337, 8.736, 5.889], [10.022, 7.176, 9.558], [4.711, 6.505, 7.538], [5.192, 2.429, 11.862], [7.852, 10.403, 7.804], [6.802, 0.36, 11.769], [9.651, 4.77, 6.433], [9.295, 4.494, 8.006], [0.577, 6.049, 9.113], [6.132, 10.405, 5.846], [3.072, 6.178, 5.603], [9.365, 4.796, 12.4], [4.128, 8.732, 6.073], [7.008, 7.414, 7.623], [8.808, 6.131, 6.099], [6.715, 4.896, 8.388], [2.352, 7.602, 7.669], [10.47, 8.867, 14.483], [8.712, 0.802, 5.448], [2.429, 9.007, 11.75], [2.51, 1.845, 7.759], [8.843, 0.772, 10.04], [6.949, 5.854, 12.08], [0.228, 3.009, 10.936], [8.666, 1.703, 22.479], [2.972, 6.946, 18.385], [3.12, 0.003, 18.482], [5.19, 8.996, 15.173], [9.782, 7.23, 16.824], [8.636, 3.454, 20.525], [1.686, 6.778, 16.829], [4.373, 3.332, 17.03], [0.982, 8.689, 22.552], [4.537, 8.724, 18.878], [6.841, 6.672, 17.453], [4.343, 7.058, 16.884], [4.79, 5.191, 21.009], [8.67, 8.696, 22.488], [8.633, 10.442, 20.533], [2.657, 8.494, 15.079], [5.91, 3.445, 20.712], [3.42, 1.696, 22.491], [8.639, 6.953, 20.523], [4.666, 1.548, 18.948], [0.666, 6.948, 20.723], [5.509, 5.165, 16.932], [2.088, 1.751, 18.601], [9.485, 5.199, 18.652], [3.422, 8.686, 22.479], [7.38, 6.944, 22.105], [9.902, 1.665, 18.857], [10.046, 5.2, 21.01], [1.915, 5.132, 18.688], [7.844, 9.18, 14.369], [7.375, 3.449, 22.105], [3.387, 6.925, 20.531], [8.616, 7.166, 18.387], [8.622, 10.405, 18.337], [10.046, 8.694, 21.022], [3.381, 10.448, 20.534], [3.382, 3.436, 20.525], [3.42, 5.182, 22.485], [10.047, 1.697, 21.017], [0.979, 1.697, 22.547], [0.977, 5.197, 22.543], [7.378, 10.446, 22.113], [4.172, 7.002, 14.414], [9.768, 3.198, 16.823], [0.658, 3.447, 20.726], [2.131, 10.443, 22.122], [6.231, 8.692, 22.537], [0.66, 10.444, 20.739], [5.79, 1.784, 17.378], [0.811, 8.645, 16.251], [6.225, 5.196, 22.534], [10.057, 10.424, 16.901], [8.667, 5.204, 22.476], [0.443, 5.188, 16.947], [5.767, 8.55, 17.302], [4.448, 0.048, 16.93], [6.929, 0.033, 16.643], [2.13, 6.939, 22.116], [0.69, 1.703, 17.123], [9.779, 8.761, 18.976], [4.79, 1.696, 21.015], [5.459, 5.652, 15.058], [6.228, 1.702, 22.538], [2.042, 0.276, 16.243], [6.904, 3.665, 17.268], [4.798, 8.69, 21.012], [8.558, 3.279, 18.385], [5.905, 10.446, 20.728], [2.038, 8.851, 18.184], [2.13, 3.443, 22.114], [5.912, 6.941, 20.714], [4.421, 5.206, 18.778], [5.929, 1.059, 14.16], [1.755, 3.508, 16.875], [2.763, 5.671, 14.432], [3.511, 9.92, 15.529], [1.293, 6.617, 12.326], [7.379, 1.586, 18.609], [7.329, 8.837, 18.524], [6.591, 10.138, 14.931], [1.235, 5.284, 13.621], [1.75, 1.107, 12.131], [2.986, 3.614, 18.361]]}, "structure_after_r2SCAN": {"cell_angstrom": [10.5, 10.5, 28.0], "elements": "Si Si Si O Si O Si O O O O Si Si Si Si O O Si O Si Si O O Si O Si O O Si O O Si O Si O Si Si O Si Si Si O O O O O O O O Si O O O O Si O O O O O O O O O O O O O O O O O O Hf Hf O O O O O O O O O Hf O O O O O O O O Hf O O O Hf O Hf O O Hf O Hf Hf Hf O O O Hf O O Hf Hf O O Hf O O Hf Hf O O O Hf Hf O O Hf Hf O Hf O O O O Hf Hf O O Hf O O O O O Al O O O Al Ti O Ti", "tags": "10111100011101110101110110100110100001000111000001010100100100000101011121111211211122212221211122121122112222222211222211212111121121211212122111111111111", "positions_angstrom": [[1.806, 7.721, 11.142], [4.583, 10.281, 6.372], [5.556, 6.192, 11.307], [9.281, 9.967, 12.236], [5.604, 1.129, 12.547], [8.261, 3.825, 10.332], [7.96, 3.932, 8.758], [3.571, 0.845, 5.615], [2.392, 4.998, 7.877], [1.618, 3.598, 13.12], [5.846, 6.954, 9.902], [8.537, 6.196, 12.007], [2.43, 1.911, 6.131], [2.885, 0.098, 11.616], [4.48, 3.27, 10.603], [3.185, 0.542, 10.102], [4.439, 0.126, 7.975], [1.635, 2.74, 11.769], [9.932, 1.533, 7.631], [9.288, 3.448, 11.514], [8.436, 0.668, 11.586], [4.674, 7.032, 12.368], [4.771, 2.489, 9.153], [9.256, 8.898, 13.483], [4.899, 4.796, 10.768], [3.667, 1.329, 8.777], [2.786, 6.886, 10.106], [2.744, 3.464, 5.703], [8.448, 7.494, 6.929], [8.984, 7.384, 12.976], [4.213, 0.238, 12.598], [3.612, 7.319, 6.66], [0.227, 5.452, 14.89], [7.721, 10.218, 6.191], [0.664, 5.128, 6.011], [2.115, 6.365, 8.708], [6.062, 6.389, 8.398], [8.725, 2.126, 12.291], [2.249, 4.91, 6.252], [8.604, 1.15, 8.484], [9.87, 1.815, 6.027], [2.873, 3.176, 10.816], [0.486, 8.288, 10.346], [8.878, 6.628, 10.482], [9.361, 3.34, 5.69], [0.924, 1.578, 5.562], [7.606, 2.42, 8.3], [9.434, 7.773, 8.207], [8.337, 8.736, 5.889], [10.05, 7.216, 9.561], [4.711, 6.505, 7.538], [5.263, 2.501, 11.802], [7.852, 10.403, 7.804], [6.829, 0.378, 11.78], [9.651, 4.77, 6.433], [9.295, 4.494, 8.006], [0.586, 6.06, 9.144], [6.132, 10.405, 5.846], [3.072, 6.178, 5.603], [9.359, 4.816, 12.404], [4.128, 8.732, 6.073], [7.008, 7.414, 7.623], [8.808, 6.131, 6.099], [6.715, 4.896, 8.388], [2.352, 7.602, 7.669], [10.619, 8.949, 14.325], [8.712, 0.802, 5.448], [2.504, 9.051, 11.74], [2.51, 1.845, 7.759], [8.868, 0.8, 10.032], [6.964, 5.878, 12.055], [0.261, 3.054, 10.963], [8.759, 1.937, 22.279], [3.101, 7.168, 18.197], [3.241, 0.237, 18.262], [5.35, 9.184, 15.02], [9.934, 7.419, 16.669], [8.729, 3.688, 20.324], [1.831, 6.998, 16.645], [4.504, 3.564, 16.837], [1.075, 8.923, 22.352], [4.651, 8.946, 18.679], [6.966, 6.881, 17.289], [4.47, 7.258, 16.687], [4.884, 5.426, 20.808], [8.763, 8.93, 22.288], [8.726, 10.677, 20.332], [2.805, 8.728, 14.937], [6.004, 3.679, 20.512], [3.514, 1.93, 22.29], [8.732, 7.188, 20.323], [4.759, 1.796, 18.741], [0.759, 7.182, 20.523], [5.654, 5.377, 16.74], [2.185, 1.966, 18.413], [9.604, 5.422, 18.49], [3.515, 8.921, 22.279], [7.473, 7.179, 21.905], [10.008, 1.889, 18.656], [10.139, 5.434, 20.81], [2.039, 5.357, 18.508], [8.011, 9.33, 14.385], [7.468, 3.683, 21.905], [3.48, 7.159, 20.33], [8.736, 7.391, 18.2], [8.731, 10.634, 18.13], [10.139, 8.929, 20.821], [3.474, 10.682, 20.334], [3.475, 3.67, 20.325], [3.513, 5.417, 22.285], [10.14, 1.931, 20.817], [1.072, 1.932, 22.347], [1.07, 5.431, 22.342], [7.471, 10.681, 21.913], [4.268, 7.185, 14.312], [9.903, 3.434, 16.654], [0.752, 3.681, 20.526], [2.224, 10.677, 21.922], [6.324, 8.927, 22.336], [0.753, 10.678, 20.539], [5.923, 2.013, 17.19], [0.969, 8.858, 16.09], [6.318, 5.43, 22.334], [10.196, 10.649, 16.71], [8.76, 5.438, 22.275], [0.568, 5.42, 16.81], [5.892, 8.741, 17.13], [4.6, 0.276, 16.727], [7.097, 0.275, 16.51], [2.223, 7.173, 21.915], [0.808, 1.928, 16.931], [9.892, 8.998, 18.773], [4.883, 1.931, 20.814], [5.628, 5.874, 14.881], [6.321, 1.936, 22.338], [2.204, 0.499, 16.078], [7.04, 3.887, 17.072], [4.891, 8.925, 20.812], [8.676, 3.506, 18.192], [5.998, 10.68, 20.528], [2.164, 9.07, 18.021], [2.223, 3.677, 21.913], [6.005, 7.175, 20.514], [4.544, 5.443, 18.589], [6.018, 1.247, 14.116], [1.896, 3.73, 16.693], [2.91, 5.802, 14.38], [3.675, 10.17, 15.304], [1.323, 6.697, 12.278], [7.488, 1.829, 18.442], [7.451, 9.053, 18.338], [6.75, 10.329, 14.828], [1.396, 5.378, 13.564], [1.774, 1.152, 12.152], [3.117, 3.827, 18.162]]}, "run_times": ["melt and quench of 2 cells with the learned potential PET-MAD, 64 runs (155 atoms): 1,878 to 4,129 s each on 4 vCPUs (AMD EPYC, Intel Xeon).", "r²SCAN relaxation, 128 runs (155 atoms): 105 to 705 s each on 16 vCPUs (AMD EPYC, Intel Xeon).", "HSE06 single point, 4 runs (155 atoms): 358 to 824 s each on 16 vCPUs (AMD EPYC, Intel Xeon)."]}